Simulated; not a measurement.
{"formula": "CuPO4", "space_group": "P2_1/c", "property": "orbital make-up of the electronic states", "method": {"name": "r²SCAN, with Löwdin's projections of the states", "program": "our DFT code", "known_error": "In our tests on 61 crystals, our DFT code and VASP agreed within 0.05 eV on a centre and 1 point on a share nine times in ten, but another choice of orbitals often changes a share by 10 to 60% of itself, and typically moves a centre by 0.1 eV, or by 0.3 for an early metal's d and 0.7 for a metal's p."}, "notes": ["Our DFT code projects the states on free atoms' orbitals, made orthogonal by Löwdin's method, and our own script averages over energy, so counts and shares are approximate.", "A shell's centre is the mean energy of the middle 80% of its filled states, over all its element's atoms, and its marks are the means around their 10% and 90% points. Its count includes its share of the bonds, so a formally empty shell has one too.", "What a shell has below the lowest energy that is counted, as in the 2s bands of N, O and F, is left out, so its count can be short.", "Energies are from the valence-band top, and states are counted down to −12 eV. A shell may have gaps between its marks, so its centre is a mean and needn't be a level. Weight in a distant band can pull a mark far out, and the centre too.", "The shares of the highest filled and the lowest empty state are means over any states that are degenerate with them. Those within 0.3 eV can differ, since a flatter band nearby can outweigh that state.", "The rest of the states lies in shells that aren't named, such as most elements' outer s, or in no orbital, as between the atoms. Most metals' empty p shells aren't projected on, so their neighbours' counts and shares take in part of that weight."], "caution": "The crystal's structure or ground state is in some doubt; see the notes after the results.", "structure": {"cell": {"a": 4.644, "b": 8.533, "c": 7.673, "beta": 117.66}, "sites": [["Cu", "2a", 0, 0, 0], ["Cu", "2d", 0.5, 0, 0.5], ["P", "4e", 0.1395, 0.1775, 0.6878], ["O", "4e", 0.1322, 0.1408, 0.2069], ["O", "4e", 0.1742, 0.6263, 0.9908], ["O", "4e", 0.2056, 0.1122, 0.889], ["O", "4e", 0.4451, 0.1377, 0.6651]], "relaxed_in": "r²SCAN", "starting_structure": "a calculated one from the Materials Project"}, "values": {"filled_shells": {"Cu 3d": {"electrons_per_atom": 9.0, "centre_eV": -2.75, "lower_mark_eV": -5.5, "upper_mark_eV": -0.9}, "P 3p": {"electrons_per_atom": 1.0, "centre_eV": -5.4, "lower_mark_eV": -7.0, "upper_mark_eV": -2.2}, "O 2p": {"electrons_per_atom": 5.0, "centre_eV": -3.27, "lower_mark_eV": -7.1, "upper_mark_eV": -0.6}}, "shares_within_0.3_eV_of_the_valence_band_top_percent": {"O 2p": 73, "Cu 3d": 24, "the rest": 2}, "shares_within_0.3_eV_of_the_conduction_band_bottom_percent": {"O 2p": 52, "Cu 3d": 40, "P 3p": 2, "the rest": 7}, "shares_of_the_highest_filled_state_percent": {"O 2p": 71, "Cu 3d": 28, "the rest": 2}, "shares_of_the_lowest_empty_state_percent": {"O 2p": 58, "Cu 3d": 35, "P 3p": 2, "the rest": 6}}, "ground_state": {"method": "r²SCAN", "program": "our DFT code", "energy_above_hull_meV_per_atom": 89, "magnetic_order": "none"}, "notes_on_the_results": {"notes": ["The remaining notes are on the crystal's structure and ground state.", "Another structure of this formula, one built by analogy with a form of AuPO₄, in space group C2/c, lies 15 meV per atom below the crystal.", "In r²SCAN, a gap as narrow as this crystal's is often half the real one, or less."]}, "run_times": {"this_property": ["Our DFT code, r²SCAN single point with density of states (24 atoms, 140 k-points, 672-point k-mesh for the density of states): 47 s on 16 vCPUs (AMD EPYC)."]}}